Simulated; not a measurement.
{"formula": "K2UTeO7", "space_group": "P2_1/c", "property": "effective masses", "method": {"name": "r²SCAN without spin–orbit coupling or phonons, as the bare bands' conductivity masses, averaged over each edge's carriers at 300 K", "program": "The DFT code and BoltzTraP2 26.3.1"}, "notes": ["A carrier's mass is the harmonic mean over directions.", "The distance to the next band is the least at one k-point, among the states within 0.1 eV of the edge.", "Values are capped at 50 mₑ. A heavier mass is only rough, and the interpolation's noise can make it far too light.", "In reality an actinide's 5f bands are much changed by spin–orbit coupling and by correlation, which are left out, so the figures for any edge that is made of them are only a rough guide.", "Coordinates of k are in the reciprocal axes of the conventional cell.", "The remaining notes are on the crystal's structure and ground state.", "The measured crystal that matches it was made under high pressure, and may be only metastable at normal pressure.", "Where empty 5f levels set the gap, that in r²SCAN can be far narrower than a hybrid functional's, and we haven't tested it against measurement.", "With spin–orbit coupling a gap in r²SCAN is usually too narrow, so it needn't be nearer the real one than the gap without."], "caution": "Some of these results are doubtful; see the notes after them.", "structure": {"cell": {"a": 7.936, "b": 10.218, "c": 11.135, "beta": 129.89}, "sites": [["K", "4e", 0.2269, 0.1727, 0.4863], ["K", "4e", 0.2582, 0.0213, 0.2179], ["U", "4e", 0.2273, 0.7272, 0.9938], ["Te", "4e", 0.3176, 0.014, 0.8222], ["O", "4e", 0.0551, 0.6812, 0.5228], ["O", "4e", 0.0685, 0.124, 0.7062], ["O", "4e", 0.1475, 0.618, 0.3223], ["O", "4e", 0.2836, 0.5656, 0.1538], ["O", "4e", 0.4022, 0.632, 0.9704], ["O", "4e", 0.4078, 0.0858, 0.0226], ["O", "4e", 0.4896, 0.148, 0.8225]], "relaxed_in": "r²SCAN", "starting_structure": "a measured one from the Crystallography Open Database"}, "values": {"electron_mass_mₑ": "over 50", "electron_masses_by_direction_mₑ": {"along [10−1]": "over 50", "along b": "over 50", "at 22° from the normal to the bc plane": "over 50"}, "electron_density_of_states_mass_mₑ": 49, "effective_density_of_conduction_states_at_300_K_per_cm3": 8.6e+21, "conduction_bottom_at": "zone-boundary point k = (0.5, 0, 0)", "distance_to_the_next_conduction_band_eV": 0.0, "hole_mass_mₑ": 7.3, "hole_masses_by_direction_mₑ": {"at 11° from the normal to the ab plane": 4.2, "along b": 9.0, "at 11° from a": 16}, "hole_density_of_states_mass_mₑ": 9.3, "effective_density_of_valence_states_at_300_K_per_cm3": 7.1e+20, "valence_top_at": "near k = (0.24, 0, −0.26)", "distance_to_the_next_valence_band_eV": 0.0}, "ground_state": {"method": "r²SCAN", "program": "dft", "energy_above_hull_meV_per_atom": 0, "magnetic_order": "none"}, "notes_on_the_results": {"notes": ["The conduction band comes within 0.02 eV of its bottom at a point near k = (0.24, 0, −0.26) too.", "Electrons, whose edge lies at the zone-boundary point k = (0.5, 0, 0): 1600 mₑ along [10−1], 2100 along b and 3000 at 22° from the normal to the bc plane, with a harmonic mean of 2100. Their band comes within 0.02 eV of that edge at a point near k = (0.24, 0, −0.26), where the gap counts as direct. Their density-of-states mass, with all bands and valleys, is 48.9 mₑ. At the edge's own wavevector, the next band lies 0.01 eV higher. Among the states within 0.1 eV of the edge, that vertical distance falls to zero.", "HSE06 puts a band edge in another valley, so the masses may differ from these.", "The remaining notes are on the crystal's structure and ground state.", "The ground state's band edges weren't searched for again with spin–orbit coupling, so its gap with that may be too wide."], "on_the_method": {"known_error": "We have no test on bands as narrow as its electrons' and holes', whose masses depend strongly on the functional, and whose real carriers often hop as small polarons."}}, "run_times": {"this_property": ["r²SCAN single point with band energies, 6 runs (44 atoms, 16 k-points): from 13 s (bands at 2 k-points) to 1.8 min (bands at 320 k-points) on 16 vCPUs (AMD EPYC), summing to 6.0 min.", "BoltzTraP2, band interpolation and Boltzmann transport (44 atoms, 20 bands, 360 irreducible k-points): 4 s on 4 vCPUs (Intel Xeon).", "Together these used 96 vCPU-minutes."]}}